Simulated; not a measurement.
{"formula": "CPO2NF2", "space_group": "I-4", "property": "Bader charges", "method": {"name": "r²SCAN+rVV10, with Bader's analysis of the density", "program": "our DFT code", "known_error": "In our tests on over 100 crystals, our DFT code's and VASP's mean charges of an element differed by 0.01 e in the median, and by about 0.3 e at most, in perchlorates, where our DFT code's match a calculation with all the electrons."}, "notes": ["Sites are numbered by element in the order of the structure's list, and are given only where an element's atoms differ by 0.05 e or more.", "A Bader charge is not an oxidation state: in a salt it's usually smaller, and in an alloy it also counts how the atoms share the space.", "Our own script averages the atoms' charges, and gives any maximum of the density on a bond between two like atoms of a non-metal or metalloid to those atoms.", "The remaining notes are on the crystal's structure and ground state.", "In a crystal of molecules, the gap in r²SCAN+rVV10 was typically 35 to 45% narrower than by G₀W₀ in our tests."], "structure": {"cell": {"a": 12.607, "c": 4.859}, "sites": [["C", "8g", 0.1026, 0.1394, 0.2441], ["P", "8g", 0.1643, 0.3359, 0.2692], ["O", "8g", 0.0483, 0.8896, 0.7557], ["O", "8g", 0.1752, 0.777, 0.2876], ["N", "8g", 0.086, 0.2346, 0.2384], ["F", "8g", 0.0817, 0.6074, 0.4111], ["F", "8g", 0.1181, 0.6396, 0.9455]], "relaxed_in": "r²SCAN+rVV10", "starting_structure": "a measured one from the Crystallography Open Database"}, "values": {"mean_charges_e": {"C": 2.21, "P": 3.87, "O": -1.33, "N": -1.78, "F": -0.82}, "charges_of_unlike_sites_e": {"O1": -1.16, "O2": -1.5}, "mean_basin_volumes_Å3": {"C": 4.9, "P": 2.9, "O": 19.0, "N": 17.3, "F": 15.2}}, "ground_state": {"method": "r²SCAN+rVV10", "program": "our DFT code", "energy_above_hull_meV_per_atom": 102, "magnetic_order": "none"}, "notes_on_the_results": {"notes": ["The basins leave out 3% of the cell, where the density is under 0.001 electrons per bohr³.", "The remaining notes are on the crystal's structure and ground state.", "Its volume ends 8% smaller than in the measured structure from which it began. The calculation leaves out thermal and zero-point expansion."]}, "run_times": {"this_property": ["Our DFT code, r²SCAN+rVV10 single point with Bader charges (28 atoms, 160 k-points): 24 s on 16 vCPUs (AMD EPYC)."]}}